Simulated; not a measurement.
{"formula": "CaBiO(PO4)", "space_group": "P-1", "property": "surface energy and band edges", "of": {"face": "(0 1 0)", "termination": "O, with P at 1.49 Å beneath it as cut"}, "method": {"name": "r²SCAN on a slab, with HSE06 for the band edges that are marked so", "program": "dft", "known_error": "In our tests on ten faces, ionisation energies were on average 0.4 eV off in HSE06 and 0.8 in r²SCAN, and up to 1.1 and 1.7 too low (MgO), and seven faces' affinities 0.3 and 0.4 eV off on average, and up to 0.9 and 1.2; the surface energy is untested."}, "notes": ["The band edges are the crystal's own, and leave out the face's states in the gap.", "The cut isn't flat, but goes round some atoms.", "The cut breaks 5.5 Bi–O (2.42 Å) and 5.5 Ca–O (2.46 Å) bonds per nm², for the two new faces together.", "The slab is bare and stoichiometric. A learned potential (PET-OMat) chose its cut and starting positions, from which r²SCAN relaxed it, with its middle held. A reconstruction may have been missed.", "The remaining notes are on the crystal's structure and ground state.", "With spin–orbit coupling a gap in r²SCAN is usually too narrow, so it needn't be nearer the real one than the gap without."], "values": {"surface_energy_J_per_m2": 0.7, "ionisation_energy_eV": 7.76, "electron_affinity_eV": 3.64, "ionisation_energy_hse06_eV": 8.24, "electron_affinity_hse06_eV": 3.45, "gap_at_face_eV": 3.38, "filled_surface_states_above_valence_top_eV": 0.23, "empty_surface_states_below_conduction_bottom_eV": 0.51, "tensile_surface_stress_averaged_over_directions_N_per_m": 1.6, "outer_atoms_move_out_from_slab_middle_A": {"O": -0.38}}, "structure": {"cell": {"a": 5.569, "b": 6.676, "c": 6.923, "alpha": 106.25, "beta": 108.14, "gamma": 101.09}, "sites": [["Ca", "2i", 0.1677, 0.1047, 0.3208], ["Bi", "2i", 0.3918, 0.7286, 0.9488], ["P", "2i", 0.2009, 0.6671, 0.3808], ["O", "2i", 0.0202, 0.2307, 0.6075], ["O", "2i", 0.0869, 0.4234, 0.2302], ["O", "2i", 0.2484, 0.9991, 0.9628], ["O", "2i", 0.3775, 0.8036, 0.2984], ["O", "2i", 0.39, 0.6886, 0.6078]], "relaxed_in": "r²SCAN", "starting_structure": "a guess, made by putting other elements into another crystal's structure, and relaxing or resizing it with learned potentials", "slab": {"atoms": 48, "thickness_A": 18.3, "surface_cell": {"a": 5.57, "b": 6.92, "gamma": 71.9}}}, "ground_state": {"method": "r²SCAN", "program": "dft", "energy_above_hull_meV_per_atom": 0, "magnetic_order": "none"}, "notes_on_the_results": {"notes": ["The values leave out spin–orbit coupling, which takes the crystal's gap from 4.12 to 3.78 eV, and can move both band edges.", "The remaining notes are on the crystal's structure and ground state.", "Without spin–orbit coupling, a wide gap in r²SCAN of an oxide of Bi is typically within about 10% of the measured edge of absorption."]}, "run_times": {"this_property": ["The learned potential PET-OMat, first guess at the structure, which DFT may not use (16 atoms): 13 s on 4 vCPUs (AMD EPYC).", "The learned potential PET-OMat, screening and relaxations of candidate slabs, 3 runs (at most 128 atoms): from 98 s (1 face) to 10 min (16 faces) on 16 vCPUs (AMD EPYC), summing to 15 min.", "r²SCAN relaxation in a fixed cell, 6 runs (9 k-points, cell with vacuum): from 18 s (32 atoms, 7 steps) to 32 s (48 atoms, 7 steps) on 16 vCPUs (AMD EPYC), summing to 2.6 min.", "r²SCAN single point, 6 runs (cell with vacuum): from 13 s (32 atoms, 12 k-points) to 18 s (48 atoms, 12 k-points) on 16 vCPUs (AMD EPYC), summing to 94 s.", "r²SCAN single point, 6 runs: from 11 s (16 atoms, 45 k-points) to 27 s (48 atoms, 4 k-points, cell with vacuum) on 4 vCPUs (AMD EPYC), summing to 1.8 min.", "r²SCAN single point with band energies, 3 runs (cell with vacuum): from 43 s (64 atoms, 9 k-points, bands at 20 k-points) to 45 s (48 atoms, 12 k-points, bands at 29 k-points) on 16 vCPUs (AMD EPYC), summing to 2.2 min.", "r²SCAN single point with band energies (16 atoms, 36 k-points, bands at 1 k-point): 9 s on 4 vCPUs (AMD EPYC).", "HSE06 single point with band energies (16 atoms, 36 k-points, bands at 4 k-points): 15 s on 16 vCPUs (AMD EPYC).", "HSE06 single point, 3 runs (cell with vacuum): from 37 s (32 atoms, 6 k-points) to 42 s (48 atoms, 4 k-points) on 16 vCPUs (AMD EPYC), summing to 2.0 min.", "Together these used 6.4 vCPU-hours.", "These runs were for 3 cuts of its faces together."]}}